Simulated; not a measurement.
{"film": "amorphous In–Ga oxide (In:Ga = 1:2)", "defect": "one added H", "series": "Added H atoms in amorphous In–Ga oxide (In:Ga = 1:2), from site to site", "method": "Plane-wave PAW DFT in our DFT code, at the one k-point (¼, ¼, ¼) and at the film's own fixed lattice. r²SCAN found the structures, with the middle of a smooth cutoff at 330 eV in the searches and then at 540 eV. HSE06, DD-PBE0 and HISS are single points at those structures, at 510 eV. DD-PBE0 has 1/ε∞ = 0.284 of exact exchange, by the film's calculated ε∞, and HISS is a double range-separated hybrid. An even number of electrons was relaxed without spin, and then tested for a lower magnetic state in r²SCAN, but in the hybrids only at saddles with a narrow gap. \"HSE06, relaxed\" is no single point, but has each structure converged again in HSE06. At each charge DFT relaxed starting structures about the site, and for a full shell that stayed there a learned potential proposed more. The lowest form at the site was taken, which needn't be the lowest in the cell. Where hops were searched, it then settled, step by step, into any lower minimum that it reaches with its electrons kept, either over less than 0.2 eV or, if that minimum is no hop away, by a way no higher than its lowest hop. Values are for the settled form unless they say otherwise. H was searched throughout one sphere, of radius 3.5 Å about an O, so its forms lie at different places. At +1 it's a hydroxyl. At −1 it was searched as H⁻ on metal, and separately as a hydroxyl beside two electrons that metals trap within 4.2 Å of the H, and a level takes the lower of those in each method unless it says otherwise. That second search mostly began by drawing two metals together as the O between them made way. It had no learned potential, hops or settling, so how fast its form arises is unknown, and charge 0 wasn't started from it. A hop moves an O or H by over 1.5 Å to another site, or changes what an H is bonded to. It keeps any trapped electrons at every minimum and saddle on its way, and in r²SCAN has a barrier back of at least 0.15 eV. Its barrier is r²SCAN's highest saddle over the start, with no zero-point energy or correction for images. Where it has several, those within 0.1 eV of that one were tested too, and some lower ones, as where its prefactor is large. Its rate adds the waiting time over any of them that lengthens the wait by a quarter or more in some method. An untested one may still be the slowest. A rate is along that one way, and counts no time in any minimum but the start. A hop's end may fall further. A single hop may be undone, so these aren't the activation energies of diffusion. Climbing-image nudged elastic bands (NEBs) ran towards the likeliest neighbouring minima. A saddle was sought at each hump, and any that converged was relaxed down both sides, until saddles, or NEBs with no hump, joined the two ends, or a few rounds had run. The lowest hops found are given, with each sort of end in turn. Rates are from harmonic transition-state theory with quantum modes and no thermal expansion, times Skodje and Truhlar's tunnelling factor for a parabolic barrier. A prefactor is one saddle's rate divided by exp(−barrier/kT), so it includes the zero-point energy, which the barrier leaves out. Every method's rate has r²SCAN's prefactor, in which any other mode within 15 cm⁻¹ of zero counts as 15. The modes are the whole cell's, at the lower cutoff. Structures and charges are r²SCAN's. In, Ga and Zn count as bonded to O within 2.65, 2.35 and 2.5 Å, and to H within 2.45, 2.2 and 2.25. A bond to O is broken or made if it passes that by 0.15 Å on both sides. Coordinates are in Å from the O, the vacant site, the H or the middle of two H.", "film's_making": "The film is modelled by 8 cubic, periodic and stoichiometric cells of 180 atoms, with no surface and no hydrogen of their own. A learned potential cooled each from a melt, at 10 K/ps from 1,900 to 700 K, at no pressure. r²SCAN relaxed the cells to zero pressure, though a cube keeps a shear stress of about 1 GPa, and aged them: it put a vacancy (neutral, and +2) or a proton at each O, or a hydride beside each metal atom, relaxed, undid that and relaxed again, and kept any form that was over 0.04 eV lower with no O–O or metal–metal bond. A wider search can still find lower ones. A sputtered or ALD film isn't made so, and its structure may differ.", "known_errors": "At 34 sites r²SCAN's search was repeated with twice the effort and another seed. Of their 50 lowest barriers, 37 stayed within 0.05 eV. The rest moved by a median of 24%, and three several-fold, mostly as the defect began in another form. At the full cutoff and with opposite finite differences, 12 hops' r²SCAN prefactors moved by 0.08 of a decade (root mean square; 20%), but the harmonic approximation itself wasn't tested. Converged again in cells eight times as large, in r²SCAN at the lower cutoff, 61 barriers moved by 0.10 eV (root mean square; 12% of their mean), and most where the defect rearranges the film widely. Nine more had saddles whose filled level lay over r²SCAN's conduction edge or within 0.3 eV of it, and at least four of those ionised. Even with their electrons kept at the defect, the nine fell by 25% on average (17% in HSE06 at those structures), and two by over 75%. At the same structures, 31 r²SCAN barriers differed in VASP by 0.05 eV (root mean square; 6%). Against the RPA at the same structures, 36 barriers of defects with H were on average 12% lower in r²SCAN, and 7 to 8% in HSE06 and DD-PBE0, while HISS's scattered by 12%. For 24 of bare vacancies, the root mean square difference was 5% in HSE06 and DD-PBE0, 10% in r²SCAN and 14% in HISS. ", "lab_check": "We found no measurement of single hops in a film, or of H⁻'s, so only H⁺'s long-range diffusion was tested. For H⁺ in crystalline In₂O₃, HSE06's diffusivity at 450 °C was 6 times the measured one, within our bar of 30 times, but its activation energy was 44% (0.21 eV) too high, which misses our bar of 25%. In amorphous InGaZnO₄, HSE06's diffusivity (a geometric mean of eight cells) was off from four measured ones by a factor of 12 (from the logarithms' root mean square), within the bar of 30, being about 12 times too low at 100 °C and 19 times too high at 400. Its activation energy was 54% (0.44 eV) over the slope through those four, which misses the bar of 25%, and the other methods' were 46 to 68% over. The search was widened after the first comparison, in which HSE06 had a factor of 14 and 61%. The four are from one study, by way of a later paper's figure, of films rich in H whose ratio we took to be 1:1:1, and don't lie on one line: deuterium's slope up to 200 °C is 0.89 eV, and H's from 300 °C is 1.29. In crystalline ZnO, where we set no bar as measured slopes disagree, HSE06's diffusivity at 300 °C was about 85 times two measured ones, which traps may lower. Models of films' anneals and transistors' drift that were built on like calculations have missed their tests against measurements.", "cell": {"atoms": "In24 Ga48 O108", "side_Å": 12.97, "film's_density_g/cm³": 5.82}, "site": "cell 3, site 88, an O that was chosen at random, apart from its cell's others", "charges": [{"charge": "+1", "start": {"hydrogen_is": "a hydroxyl", "hydrogen": [{"nearest_O_Å": 1.0, "next_O_Å": 1.59, "between_those_O_Å": 2.59, "nearest_O's_metals": "Ga at 2.08 Å (5 O), Ga at 2.13 Å (5 O), In at 2.20 Å (6 O)", "Bader_charge_e": 0.62}]}, "search": "16 relaxations at neighbouring places, 28 NEBs and 35 saddles", "hops": [{"hop": "the proton moves to another O", "saddles_on_the_way": 1, "H_moves_Å": [1.46], "film's_change": {"furthest_move": "Ga by 0.79 Å", "move_over_0.5_Å": "1 Ga and 1 In", "bonds_broken": "1 Ga–O"}, "saddle": {"its_unstable_mode_moves_most": "H", "hydrogen": [{"nearest_O_Å": 1.145, "next_O_Å": 1.26, "between_those_O_Å": 2.38, "nearest_O's_metals": "Ga at 1.88 Å (4 O), In at 2.17 Å (6 O), In at 2.18 Å (6 O)", "Bader_charge_e": 0.63}], "atoms_within_3.5_Å_of_the_moving_H_xyz": "H 0.00 0.00 0.00; O -0.21 -0.87 0.72; O -0.12 0.91 -0.86; In -1.26 -1.86 -0.92; In -1.86 0.18 1.66; In 1.97 1.51 -0.79; O 2.61 -0.23 0.02; Ga 1.01 -1.63 1.93; Ga -0.37 0.77 -2.76; O -2.90 -0.79 0.13; Ga -1.09 2.75 -0.69; O -2.25 1.96 0.56; O 0.63 -2.63 -1.68; O -1.23 -0.88 -2.87; O 1.85 -0.26 2.78; O 0.72 3.30 -0.23; O 1.62 1.09 -2.81", "imaginary_wavenumber_cm⁻¹": 494}, "end": {"hydrogen_is": "a hydroxyl", "hydrogen": [{"nearest_O_Å": 1.015, "next_O_Å": 1.63, "between_those_O_Å": 2.61, "nearest_O's_metals": "Ga at 1.90 Å (4 O), In at 2.21 Å (6 O), In at 2.23 Å (5 O)", "Bader_charge_e": 0.63}]}, "end_over_the_start_eV": {"r²SCAN": 0.06, "HSE06": 0.15, "DD-PBE0": 0.17, "HISS": 0.24, "HSE06, relaxed": 0.13}, "barrier_eV": {"r²SCAN": 0.22, "HSE06": 0.24, "DD-PBE0": 0.25, "HISS": 0.26, "HSE06, relaxed": 0.24}, "barrier's_range_across_methods": {"eV": 0.04, "percent_of_their_mean": 18}, "zero-point_change_eV": -0.1, "rates": {"100 °C": {"prefactor_THz": 190.0, "log10_of_the_rate_per_second": {"r²SCAN": 11.3, "HSE06": 11.0, "DD-PBE0": 11.0, "HISS": 10.7, "HSE06, relaxed": 11.0}, "range_in_decades": 0.6, "H's_rate_over_D's": 2.8}, "250 °C": {"prefactor_THz": 90.0, "log10_of_the_rate_per_second": {"r²SCAN": 11.8, "HSE06": 11.6, "DD-PBE0": 11.6, "HISS": 11.4, "HSE06, relaxed": 11.6}, "range_in_decades": 0.4, "H's_rate_over_D's": 2.1}, "400 °C": {"prefactor_THz": 60.0, "log10_of_the_rate_per_second": {"r²SCAN": 12.1, "HSE06": 12.0, "DD-PBE0": 11.9, "HISS": 11.8, "HSE06, relaxed": 12.0}, "range_in_decades": 0.3, "H's_rate_over_D's": 1.8}}, "notes": ["In HISS there is little or no barrier back, so the end wouldn't last."]}, {"hop": "the proton moves to another O", "saddles_on_the_way": 2, "at_the_highest": "H turns on its O", "H_moves_Å": [3.52], "film's_change": {"furthest_move": "In by 0.40 Å", "bonds_made": "1 In–O"}, "saddle": {"its_unstable_mode_moves_most": "H", "hydrogen": [{"nearest_O_Å": 0.965, "next_O_Å": 1.95, "between_those_O_Å": 2.57, "nearest_O's_metals": "Ga at 2.01 Å (5 O), In at 2.23 Å (6 O), Ga at 2.24 Å (5 O)", "Bader_charge_e": 0.58}], "atoms_within_3.5_Å_of_the_moving_H_xyz": "H 0.00 0.00 0.00; O 0.95 0.15 -0.01; O -1.19 1.37 -0.72; Ga 0.10 2.18 0.40; O -0.05 -1.78 -1.48; Ga 1.35 -0.56 -1.85; O -0.90 1.35 1.85; In -2.58 0.21 0.48; In 0.04 -2.59 0.57; O -1.64 -1.46 1.56; O 1.04 -1.65 2.14; In -0.40 -0.37 2.92; O 0.83 0.80 -2.90; In 3.02 0.65 0.67; Ga -1.66 -1.44 -2.38; O -2.79 -1.39 -0.92; O 1.89 2.42 1.17; O 3.03 0.23 -1.39", "imaginary_wavenumber_cm⁻¹": 279}, "end": {"hydrogen_is": "a hydroxyl", "hydrogen": [{"nearest_O_Å": 1.002, "next_O_Å": 1.65, "between_those_O_Å": 2.65, "nearest_O's_metals": "Ga at 1.98 Å (5 O), In at 2.16 Å (6 O), In at 2.52 Å (7 O)", "Bader_charge_e": 0.62}]}, "end_over_the_start_eV": {"r²SCAN": -0.36, "HSE06": -0.28, "DD-PBE0": -0.26, "HISS": -0.2, "HSE06, relaxed": -0.29}, "barrier_eV": {"r²SCAN": 0.37, "HSE06": 0.41, "DD-PBE0": 0.42, "HISS": 0.45, "HSE06, relaxed": 0.4}, "barrier's_range_across_methods": {"eV": 0.08, "percent_of_their_mean": 18}, "zero-point_change_eV": -0.05, "rates": {"100 °C": {"prefactor_THz": 220.0, "log10_of_the_rate_per_second": {"r²SCAN": 9.3, "HSE06": 8.8, "DD-PBE0": 8.7, "HISS": 8.3, "HSE06, relaxed": 9.0}, "range_in_decades": 1.0, "H's_rate_over_D's": 1.2}, "250 °C": {"prefactor_THz": 210.0, "log10_of_the_rate_per_second": {"r²SCAN": 10.7, "HSE06": 10.4, "DD-PBE0": 10.3, "HISS": 10.0, "HSE06, relaxed": 10.5}, "range_in_decades": 0.7, "H's_rate_over_D's": 1.1}, "400 °C": {"prefactor_THz": 220.0, "log10_of_the_rate_per_second": {"r²SCAN": 11.6, "HSE06": 11.3, "DD-PBE0": 11.2, "HISS": 11.0, "HSE06, relaxed": 11.4}, "range_in_decades": 0.6, "H's_rate_over_D's": 1.1}}}, {"hop": "the proton moves to another O", "saddles_on_the_way": 1, "H_moves_Å": [1.59], "film's_change": {"furthest_move": "Ga by 0.79 Å", "move_over_0.5_Å": "1 Ga", "bonds_broken": "2 Ga–O", "bonds_made": "1 In–O and 1 Ga–O"}, "saddle": {"its_unstable_mode_moves_most": "H", "hydrogen": [{"nearest_O_Å": 1.158, "next_O_Å": 1.26, "between_those_O_Å": 2.37, "nearest_O's_metals": "Ga at 1.96 Å (5 O), Ga at 2.11 Å (6 O), In at 2.13 Å (6 O)", "Bader_charge_e": 0.6}], "atoms_within_3.5_Å_of_the_moving_H_xyz": "H 0.00 0.00 0.00; O 0.82 -0.11 -0.81; O -0.83 0.58 0.75; Ga 0.07 1.87 -0.81; In -0.72 -0.94 2.17; O -1.42 1.12 -1.68; O 0.81 -2.08 1.31; In -2.60 -0.13 -0.37; O 1.74 2.12 0.35; O -1.92 -1.95 0.72; In 2.82 0.27 -0.17; Ga 1.11 -0.90 -2.58; In -0.19 -2.99 -0.28; O -0.24 -2.16 -2.30", "imaginary_wavenumber_cm⁻¹": 639}, "end": {"hydrogen_is": "a hydroxyl", "hydrogen": [{"nearest_O_Å": 1.003, "next_O_Å": 1.56, "between_those_O_Å": 2.54, "nearest_O's_metals": "In at 2.11 Å (6 O), In at 2.23 Å (7 O)", "Bader_charge_e": 0.61}]}, "end_over_the_start_eV": {"r²SCAN": 0.35, "HSE06": 0.38, "DD-PBE0": 0.38, "HISS": 0.39, "HSE06, relaxed": 0.38}, "barrier_eV": {"r²SCAN": 0.53, "HSE06": 0.59, "DD-PBE0": 0.61, "HISS": 0.66, "HSE06, relaxed": 0.59}, "barrier's_range_across_methods": {"eV": 0.13, "percent_of_their_mean": 22}, "zero-point_change_eV": -0.12, "rates": {"100 °C": {"prefactor_THz": 950.0, "log10_of_the_rate_per_second": {"r²SCAN": 7.8, "HSE06": 7.0, "DD-PBE0": 6.8, "HISS": 6.1, "HSE06, relaxed": 7.1}, "range_in_decades": 1.7, "H's_rate_over_D's": 3.1}, "250 °C": {"prefactor_THz": 380.0, "log10_of_the_rate_per_second": {"r²SCAN": 9.5, "HSE06": 8.9, "DD-PBE0": 8.7, "HISS": 8.2, "HSE06, relaxed": 8.9}, "range_in_decades": 1.2, "H's_rate_over_D's": 2.3}, "400 °C": {"prefactor_THz": 240.0, "log10_of_the_rate_per_second": {"r²SCAN": 10.4, "HSE06": 10.0, "DD-PBE0": 9.8, "HISS": 9.4, "HSE06, relaxed": 10.0}, "range_in_decades": 1.0, "H's_rate_over_D's": 1.9}}}]}, {"charge": "−1", "start": {"hydrogen_is": "H on metal", "hydrogen": [{"nearest_O_Å": 2.428, "its_metals": "Ga at 1.72 Å (4 O), In at 2.11 Å (5 O)", "Bader_charge_e": -0.5}]}, "search": "41 relaxations at neighbouring places, 29 NEBs and 27 saddles", "ionising": "It can give electrons to the conduction band, as it becomes a hydroxyl. In r²SCAN the lowest such way found has its top 1.73 eV over the start. That is only an upper bound, and has no rate, since the band lies well over its true edge at this k-point.", "hops": [{"hop": "H moves among the metals", "saddles_on_the_way": 1, "H_moves_Å": [2.98], "film's_change": {"furthest_move": "O by 0.58 Å", "move_over_0.5_Å": "3 O", "bonds_broken": "1 In–O and 2 Ga–O", "bonds_made": "1 Ga–O"}, "saddle": {"its_unstable_mode_moves_most": "H", "hydrogen": [{"nearest_O_Å": 2.292, "its_metals": "Ga at 1.69 Å (4 O), In at 2.20 Å (5 O), In at 2.21 Å (5 O)", "Bader_charge_e": -0.49}], "atoms_within_3.5_Å_of_the_moving_H_xyz": "H 0.00 0.00 0.00; Ga 0.32 0.54 -1.56; In 0.52 -2.09 0.45; In 0.70 1.44 1.52; O -1.08 -0.68 -1.90; O 1.49 1.69 -0.49; O 1.30 -0.55 1.87; O -1.51 -1.71 0.81; Ga -2.47 -0.78 -0.52; O -1.11 0.60 2.73; O 1.68 -0.04 -2.70; Ga -1.84 -1.09 2.51; O 0.65 -2.96 -1.45; O -0.19 2.12 -2.60; O -3.24 0.28 1.06", "imaginary_wavenumber_cm⁻¹": 374}, "end": {"hydrogen_is": "H on metal", "hydrogen": [{"nearest_O_Å": 2.465, "its_metals": "In at 1.81 Å (5 O), Ga at 1.90 Å (4 O)", "Bader_charge_e": -0.48}]}, "end_over_the_start_eV": {"r²SCAN": -0.15, "HSE06": -0.22, "DD-PBE0": -0.23, "HISS": -0.31, "HSE06, relaxed": -0.21}, "barrier_eV": {"r²SCAN": 0.7, "HSE06": 0.74, "DD-PBE0": 0.77, "HISS": 0.85, "HSE06, relaxed": 0.74}, "barrier's_range_across_methods": {"eV": 0.15, "percent_of_their_mean": 20}, "zero-point_change_eV": -0.05, "rates": {"100 °C": {"prefactor_THz": 59.0, "log10_of_the_rate_per_second": {"r²SCAN": 4.3, "HSE06": 3.7, "DD-PBE0": 3.4, "HISS": 2.3, "HSE06, relaxed": 3.8}, "range_in_decades": 2.0, "H's_rate_over_D's": 1.3}, "250 °C": {"prefactor_THz": 51.0, "log10_of_the_rate_per_second": {"r²SCAN": 7.0, "HSE06": 6.6, "DD-PBE0": 6.3, "HISS": 5.5, "HSE06, relaxed": 6.6}, "range_in_decades": 1.4, "H's_rate_over_D's": 1.3}, "400 °C": {"prefactor_THz": 48.0, "log10_of_the_rate_per_second": {"r²SCAN": 8.4, "HSE06": 8.1, "DD-PBE0": 7.9, "HISS": 7.3, "HSE06, relaxed": 8.2}, "range_in_decades": 1.1, "H's_rate_over_D's": 1.3}}}, {"hop": "from H on metal to a hydroxyl", "saddles_on_the_way": 1, "H_moves_Å": [1.46], "film's_change": {"furthest_move": "In by 0.92 Å", "move_over_0.5_Å": "1 In, 1 Ga and 1 O", "bonds_broken": "1 In–O and 2 Ga–O", "bonds_made": "2 Ga–O"}, "saddle": {"its_unstable_mode_moves_most": "H", "hydrogen": [{"nearest_O_Å": 1.287, "next_O_Å": 2.7, "between_those_O_Å": 2.93, "nearest_O's_metals": "Ga at 1.89 Å (4 O), Ga at 2.03 Å (5 O), In at 2.25 Å (5 O)", "Bader_charge_e": 0.09}], "atoms_within_3.5_Å_of_the_moving_H_xyz": "H 0.00 0.00 0.00; O -0.83 0.91 -0.37; In 1.37 -0.54 1.38; Ga -0.29 2.24 1.07; Ga -0.44 1.30 -2.18; Ga 1.86 -1.17 -1.46; Ga -0.93 -2.49 -0.10; O 1.27 0.41 -2.35; O -1.82 -1.44 1.39; In -2.78 -0.15 0.06; O 1.09 1.45 2.17; O -2.07 -1.56 -1.32; O 0.74 -2.60 -1.24; O 3.02 -0.25 -0.32; O 1.14 2.82 -0.25; O -1.58 1.54 2.43; O 0.26 -1.22 3.19", "imaginary_wavenumber_cm⁻¹": 1221}, "end": {"hydrogen_is": "a hydroxyl", "hydrogen": [{"nearest_O_Å": 1.001, "next_O_Å": 2.62, "between_those_O_Å": 2.91, "nearest_O's_metals": "Ga at 1.87 Å (4 O), In at 2.25 Å (5 O)", "Bader_charge_e": 0.49}], "trapped_electrons": {"of_the_highest_filled_level": "In with 4 O has 22% (and gains 0.84 e), Ga with 4 O has 5% (and gains 0.12 e)", "closest_of_those_metals": "In–Ga at 2.88 Å, against 3.54 in the perfect film"}}, "end_over_the_start_eV": {"r²SCAN": 0.99, "HSE06": 0.99, "DD-PBE0": 1.07, "HISS": 1.35, "HSE06, relaxed": 0.98}, "barrier_eV": {"r²SCAN": 1.23, "HSE06": 1.24, "DD-PBE0": 1.31, "HISS": 1.53, "HSE06, relaxed": 1.25}, "barrier's_range_across_methods": {"eV": 0.3, "percent_of_their_mean": 23}, "zero-point_change_eV": -0.09, "rates": {"100 °C": {"prefactor_THz": 480.0, "log10_of_the_rate_per_second": {"r²SCAN": -1.9, "HSE06": -2.1, "DD-PBE0": -3.0, "HISS": -5.9, "HSE06, relaxed": -2.1}, "range_in_decades": 4.0, "H's_rate_over_D's": 2.9}, "250 °C": {"prefactor_THz": 190.0, "log10_of_the_rate_per_second": {"r²SCAN": 2.5, "HSE06": 2.3, "DD-PBE0": 1.7, "HISS": -0.4, "HSE06, relaxed": 2.3}, "range_in_decades": 2.9, "H's_rate_over_D's": 2.0}, "400 °C": {"prefactor_THz": 130.0, "log10_of_the_rate_per_second": {"r²SCAN": 4.9, "HSE06": 4.8, "DD-PBE0": 4.3, "HISS": 2.7, "HSE06, relaxed": 4.8}, "range_in_decades": 2.2, "H's_rate_over_D's": 1.7}}, "notes": ["At the end, in r²SCAN, the highest filled level lies over the conduction edge or within 0.3 eV of it, so in a larger cell the band may take its electrons."]}]}], "note_on_the_runs": "A run of rough relaxations has up to four, with the time of all and the steps of the longest.", "run_times": ["rough r²SCAN relaxations of a search, in our DFT code, 10 runs (181 atoms): 141 to 724 s each on 8 vCPUs (AMD EPYC).", "rough r²SCAN bands, with their saddles and descents, in our DFT code, 57 runs (181 atoms): 119 to 3,269 s each on 8 vCPUs (AMD EPYC, Intel Xeon).", "r²SCAN saddle search and single point, in our DFT code, 6 runs (181 atoms): 195 to 531 s each on 8 vCPUs (AMD EPYC, Intel Xeon).", "single points in HSE06, DD-PBE0, HISS, with the search for lower states, in our DFT code, 7 runs (181 atoms): 861 to 2,110 s each on 16 vCPUs (AMD EPYC, Intel Xeon).", "HSE06 saddle search and single point, in our DFT code, 3 runs (181 atoms): 664 to 1,127 s each on 16 vCPUs (AMD EPYC, Intel Xeon).", "r²SCAN relaxation and single point, in our DFT code, 5 runs (181 atoms): 189 to 678 s each on 8 vCPUs (AMD EPYC, Intel Xeon).", "HSE06 relaxation and single point, in our DFT code, 4 runs (181 atoms): 608 to 1,335 s each on 16 vCPUs (AMD EPYC, Intel Xeon).", "the whole cell's rough r²SCAN force constants, by finite differences, in our DFT code, 4 runs (181 atoms): 178 to 211 s each on one H200.", "rough r²SCAN relaxations of a search, in our DFT code, 6 runs (181 atoms): 647 to 2,210 s each on 4 vCPUs (AMD EPYC, Intel Xeon).", "single points in HSE06, DD-PBE0, HISS, with the search for lower states, in our DFT code, 3 runs (181 atoms): 42 to 50 s each on one H100.", "HSE06 saddle search and single point, in our DFT code, 2 runs (181 atoms): 30 to 32 s each on one H100.", "the whole cell's rough r²SCAN force constants, by finite differences, in our DFT code, 4 runs (181 atoms): 206 to 235 s each on one H100.", "HSE06 relaxation and single point, in our DFT code (181 atoms): 29 s on one H100.", "single points in r²SCAN, HSE06, DD-PBE0, HISS, with the search for lower states, in our DFT code, 2 runs (181 atoms): 45 to 55 s each on one H100."]}